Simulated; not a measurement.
{"formula": "Ag2MgSiTe4", "space_group": "I-42m", "property": "point defect", "of": {"defect": "Al on Mg's site"}, "method": {"name": "HSE06 supercell at one k-point, with the atoms held where r²SCAN+rVV10 left them after a search in PBEsol, and corrected for its size", "program": "VASP 6.6.1, with our DFT code for the band gap and the permittivities, and pydefect 0.10.1 for the correction"}, "notes": ["Charges from +1 to −3 were calculated, in a supercell of 48 atoms whose images lie 11.7 Å apart. There, at one mean-value k-point, away from Γ, VASP relaxed 20 defect structures with PBEsol, and then, with r²SCAN+rVV10, the best at each charge that the defect held. A relaxation stops, often at its first step in the second functional, once it is predicted to gain under 4 meV more in the first or 8 meV in the second, and that gain is counted. One that runs out of steps may have up to 50 meV left. The size correction (after Kumagai and Oba) uses a static permittivity of 9.8 to 9.9 by axis.", "Only the nearest neighbours are listed, so longer bonds may be left out.", "The remaining notes are on the crystal's structure and ground state.", "r²SCAN+rVV10 puts Cu's and Ag's filled d levels too high, so such a compound's gap is typically 0.6 to 1.1 eV too narrow, and can close.", "With spin–orbit coupling a gap in r²SCAN+rVV10 is usually too narrow, so it needn't be nearer the real one than the gap without."], "caution": "Some of these results are doubtful; see the notes after them.", "values": {"host_band_gap_eV": 1.42, "stable_charges": [1, 0], "transition_levels": [{"charges": "+1/0", "above_valence_band_eV": null, "below_conduction_band_eV": null}]}, "structure": {"cell": {"a": 6.27, "c": 12.535}, "sites": [["Ag", "4d", 0, 0.5, 0.25], ["Mg", "2a", 0, 0, 0], ["Si", "2b", 0, 0, 0.5], ["Te", "8i", 0.2297, 0.2297, 0.3799]], "relaxed_in": "r²SCAN+rVV10", "starting_structure": "a calculated one, made by putting other elements into a structure from the Materials Project or the Crystallography Open Database and relaxing it with the learned potential PET-OMat"}, "ground_state": {"method": "r²SCAN+rVV10", "program": "our DFT code", "energy_above_hull_meV_per_atom": 30, "magnetic_order": "none"}, "notes_on_the_results": {"notes": ["VASP then ran HSE06 on five of the defect's structures and on the perfect cell, with the atoms held. Those are the states that were stable in r²SCAN or might become so, and the hybrid hasn't tested any other charge. The valence-band top is the perfect cell's highest level, moved by r²SCAN's step from its k-point to the true top, and the gap of 1.4 eV is HSE06's by our DFT code. These values leave out spin–orbit coupling, which narrows the ground state's gap by 0.18 eV.", "A carrier is widely spread in the hybrid. In so small a cell its exchange with itself and the size correction then make its level too deep, so that isn't settled.", "As the Fermi level rises through the gap, the defect's charge goes from +1 to 0. (+1/0) isn't settled, and came out 1.17 eV above the valence-band top and 0.25 eV below the conduction-band bottom. No negative state was found to be stable in the gap (though the crossing (0/−1) lies only 0.06 eV inside the conduction band).", "Counting from the valence-band top, the study from r²SCAN+rVV10's energies, in the same gap, has (+1/0) at 1.21 eV.", "At a charge of +1, it has 4 Te at 2.70 Å, where Mg had 4 Te at 2.83 Å. At a charge of 0, with one unpaired electron and 66% of the atoms' spin on two Si, one Al and four Te, it has 4 Te at 2.64 to 2.70 Å, where Mg had 4 Te at 2.83 Å.", "At a charge of 0 a carrier has a wide orbital, which in so small a cell gains up to 0.09 eV too much by exchange with itself, so it may be bound that much less.", "At a charge of −1 the extra electrons spread widely from each of the search's usual starting structures that settled in PBEsol, whose conduction band lies too low. So four distorted starting structures were relaxed again at a k-point where that band lies 0.31 eV higher. The lowest structure that kept those electrons localised wasn't the best at that charge back at the usual k-point. A DX centre isn't ruled out."], "on_the_method": {"known_error": "Twenty donors' levels were 0.13 eV from measured ones on average, but the eight deeper than 0.1 eV were 0.3 off and the worst 1.2."}}, "run_times": {"this_property": ["Our DFT code, r²SCAN single point, 2 runs (8 atoms): 10 s (36 k-points) and 12 s (147 k-points) on 4 vCPUs (AMD EPYC).", "Our DFT code, r²SCAN single point with band energies, 2 runs (8 atoms, 36 k-points): 12 s (bands at 17 k-points) and 16 s (bands at 39 k-points) on 4 vCPUs (AMD EPYC).", "Our DFT code, HSE06 single point with band energies (8 atoms, 75 k-points, bands at 3 k-points): 78 s on 16 vCPUs (AMD EPYC).", "Our DFT code, r²SCAN single point with band energies (8 atoms, 75 k-points, bands at 4 k-points): 12 s on 4 vCPUs (Intel Xeon Platinum 8488C).", "Our DFT code, r²SCAN DFPT Γ-point phonons, permittivity and Born charges with their ground state (8 atoms, 5×5×5 k-mesh, 7×7×7 k-mesh for the density and further k-points of its own for the field's response): 4.6 min on 4 vCPUs (Intel Xeon 6975P-C).", "pydefect, finite-size charge corrections, 30 runs: 2 to 3 s each on 4 vCPUs (AMD EPYC), summing to 72 s.", "Its runs, timed or not, include those on the perfect crystal, and the semilocal search for the defect's structures."]}}